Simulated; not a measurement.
{"formula": "Cs2TlAsF6", "space_group": "Fm-3m", "property": "effective masses", "method": {"name": "r²SCAN without spin–orbit coupling or phonons, as the bare bands' conductivity masses, averaged over each edge's carriers at 300 K", "program": "The DFT code and BoltzTraP2 26.3.1", "known_error": "Without spin–orbit coupling, masses in compounds of Tl, Pb, Bi, Po or At can be far off, and in our tests on two lead chalcogenides were about four times the measured ones or more."}, "notes": ["The distance to the next band is the least at one k-point, among the states within 0.1 eV of the edge.", "Spin–orbit coupling on its heavy atoms can change the masses markedly.", "The remaining notes are on the crystal's structure and ground state.", "Without spin–orbit coupling, the gap in r²SCAN of a halide of Tl or Pb is typically about 10% too narrow.", "With spin–orbit coupling a gap in r²SCAN is usually too narrow, so it needn't be nearer the real one than the gap without."], "structure": {"cell": {"a": 9.413}, "sites": [["Cs", "8c", 0.25, 0.25, 0.25], ["Tl", "4a", 0, 0, 0], ["As", "4b", 0.5, 0.5, 0.5], ["F", "24e", 0.2817, 0, 0]], "relaxed_in": "r²SCAN", "starting_structure": "a calculated one from the Materials Project"}, "values": {"electron_mass_mₑ": 0.59, "electron_density_of_states_mass_mₑ": 1.3, "effective_density_of_conduction_states_at_300_K_per_cm3": 3.7e+19, "conduction_bottom_at": "Γ", "distance_to_the_next_conduction_band_eV": 0.0, "hole_mass_mₑ": 0.39, "hole_density_of_states_mass_mₑ": 0.38, "effective_density_of_valence_states_at_300_K_per_cm3": 5.9e+18, "valence_top_at": "Γ", "distance_to_the_next_valence_band_eV": "over 3"}, "ground_state": {"method": "r²SCAN", "program": "dft", "energy_above_hull_meV_per_atom": 74, "magnetic_order": "none"}, "notes_on_the_results": {"notes": ["Three bands meet at the conduction bottom, to within 5 meV.", "Holes, whose edge lies at Γ: 0.39 mₑ in all directions. Their density-of-states mass, with all bands and valleys, is 0.38 mₑ. At the edge's own wavevector, the next band lies 4.02 eV lower. Among the states within 0.1 eV of the edge, that vertical distance falls to about 3.90 eV."]}, "run_times": {"this_property": ["r²SCAN single point with band energies, 4 runs (10 atoms, 4×4×4 k-mesh): from 8 s (bands at 20 k-points) to 20 s (bands at 67 k-points) on 4 vCPUs (Intel Xeon), summing to 52 s.", "r²SCAN single point with band energies, 2 runs (10 atoms, 4×4×4 k-mesh, bands at 320 k-points): 9 to 10 s each on 16 vCPUs.", "BoltzTraP2, band interpolation and Boltzmann transport (10 atoms, 4 bands, 175 irreducible k-points): 7 s on 4 vCPUs (Intel Xeon).", "Together these used 9.0 vCPU-minutes."]}}